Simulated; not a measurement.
{"formula": "HgUI6", "space_group": "P-1", "property": "effective masses", "method": {"name": "r²SCAN+rVV10 without spin–orbit coupling or phonons, as the bare bands' conductivity masses, averaged over each edge's carriers at 300 K", "program": "The DFT code and BoltzTraP2 26.3.1"}, "notes": ["A carrier's mass is the harmonic mean over directions.", "The distance to the next band is the least at one k-point, among the states within 0.1 eV of the edge.", "A density-of-states mass is that of one band with both spins which would hold as many carriers.", "The moments are held in their order, which a real crystal may have lost at 300 K. Another order, even of nearly the same energy, can halve or double a heavy mass.", "Values are capped at 50 mₑ. A heavier mass is only rough, and the interpolation's noise can make it far too light.", "In reality an actinide's 5f bands are much changed by spin–orbit coupling and by correlation, which are left out, so the figures for any edge that is made of them are only a rough guide.", "Coordinates of k are in the reciprocal axes of the conventional cell.", "The remaining notes are on the crystal's structure and ground state.", "A partly filled 5f shell has several states in r²SCAN, and a calculation can end in one that is up to 0.1 eV per atom above the lowest, with another gap and another ranking of the magnetic orders. An order of the 5f electrons can distort a crystal far more here than it really does: in our tests it strained a cubic one by 3.5%.", "The ground state's moments on uranium are the spins alone, without the orbital moments that spin–orbit coupling brings. The real moments on uranium, and their order, may be quite different, or they may vanish.", "r²SCAN puts the filled 5f levels of uranium too high and the empty ones too low, so the real gap may be much wider than r²SCAN's, as it was by 1.5 to 2 eV in our tests of three dioxides.", "With spin–orbit coupling a gap in r²SCAN+rVV10 is usually too narrow, so it needn't be nearer the real one than the gap without.", "r²SCAN+rVV10 can choose the wrong magnetic order, or give one to a crystal that really has none."], "caution": "Some of these results are doubtful; see the notes after them.", "structure": {"cell": {"a": 7.278, "b": 7.496, "c": 7.674, "alpha": 67.34, "beta": 73.37, "gamma": 61.31}, "sites": [["Hg", "1a", 0, 0, 0], ["U", "1g", 0, 0.5, 0.5], ["I", "2i", 0.0275, 0.257, 0.2627], ["I", "2i", 0.32, 0.0794, 0.7552], ["I", "2i", 0.3677, 0.5752, 0.2545]], "relaxed_in": "r²SCAN+rVV10", "starting_structure": "a calculated one from the Alexandria database"}, "values": {"electron_mass_mₑ": 48, "electron_masses_by_direction_mₑ": {"at 22° from [11−1]": 30, "at 17° from c": "over 50", "at 19° from [1−10]": "over 50"}, "electron_mass_within_layers_mₑ": "over 50", "electron_density_of_states_mass_mₑ": 13, "effective_density_of_conduction_states_at_300_K_per_cm3": 1.1e+21, "conduction_bottom_at": "near k = (0.09, 0.22, 0.38)", "distance_to_the_next_conduction_band_of_its_spin_eV": 0.01, "distance_to_the_conduction_bottom_of_the_other_spin_eV": 0.34, "hole_mass_mₑ": 13, "hole_masses_by_direction_mₑ": {"at 12° from [10−1]": 7.6, "at 21° from [1−11]": 14, "at 10° from [111]": 29}, "hole_mass_within_layers_mₑ": 16, "hole_density_of_states_mass_mₑ": 5.5, "effective_density_of_valence_states_at_300_K_per_cm3": 3.2e+20, "valence_top_at": "zone-boundary point k = (0.5, 0, 0.5)", "distance_to_the_next_valence_band_of_its_spin_eV": 0.0, "distance_to_the_valence_top_of_the_other_spin_eV": 0.42}, "ground_state": {"method": "r²SCAN+rVV10", "program": "dft", "energy_above_hull_meV_per_atom": 28, "magnetic_order": "ferromagnetic", "kind_of_order_is_decided_in_this_method": false}, "notes_on_the_results": {"notes": ["Electrons, whose edge lies at a point near k = (0.09, 0.22, 0.38): 30.3 mₑ at 22° from [11−1], 59 at 17° from c and 82 at 19° from [1−10], with a harmonic mean of 48.3. Within the layers the mass runs from 46.3 mₑ at 26° from the normal to the ac plane to 60 at 7° from c, with a harmonic mean of 52, or 48.1 with the heavier counted as 50. Their density-of-states mass, that of one band with both spins which would hold as many carriers as all their valleys do, is 12.6 mₑ. At the edge's own wavevector, the next band of its spin lies 0.14 eV higher. Among the states within 0.1 eV of the edge, that vertical distance falls to about 0.01 eV. The other spin's edge lies about 0.34 eV higher.", "HSE06 puts the conduction bottom near k = (0.33, 0.33, 0.33), so the electrons' masses may differ from these.", "HSE06 puts the valence top near k = (0.67, 0.33, 0.33), so the holes' masses may differ from these.", "The gap of these bands, 1.01 eV, is well under HSE06's, 2.17, so their edges may be other states than the real ones, or have other shapes.", "The remaining notes are on the crystal's structure and ground state.", "The crystal's relaxation began in space group C2/m with 8 atoms in the primitive cell, and didn't keep that symmetry.", "The magnetic order is undecided, since an order that lay near or below parallel spins in rougher runs has no final run on this structure."], "on_the_method": {"known_error": "We have no test on magnets or on bands as narrow as its electrons' and holes', whose masses depend strongly on the functional, and whose real carriers often hop as small polarons."}}, "run_times": {"this_property": ["r²SCAN+rVV10 single point with band energies, 6 runs (8 atoms, 5×5×5 k-mesh, spin-polarised): from 51 s (bands at 1 k-point) to 2.1 min (bands at 264 k-points) on 16 vCPUs (Intel Xeon), summing to 9.7 min.", "BoltzTraP2, band interpolation and Boltzmann transport (8 atoms, 9 bands, 615 irreducible k-points): 8 s on 4 vCPUs (AMD EPYC).", "Together these used 2.6 vCPU-hours."]}}